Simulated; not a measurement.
{"formula": "Co2Mn3Cr(PO4)6", "space_group": "P1", "property": "band gap and magnetic moments under pressure", "method": {"name": "r²SCAN+U (U = 2.3 eV on Co, 1.7 eV on Mn and 1 eV on Cr), from cells of slightly less and more volume with the shape and atoms relaxed, at 0 K", "program": "dft", "known_error": "In our tests of r²SCAN on nine mostly stiff crystals without moments, the gap's dE/d ln V was on average 1.0 eV from the measured one and its dE/dP 7 meV per GPa, though a soft crystal's error per GPa can be many times that, and those tests say nothing of a magnet's slopes."}, "notes": ["The remaining notes are on the crystal's structure and ground state.", "In our tests on oxides, the gap in r²SCAN with a U missed measured ones by 0.5 eV on average, and was about as often too wide as too narrow.", "r²SCAN+U can choose the wrong magnetic order, or give one to a crystal that really has none.", "With a U, an order of the d orbitals can distort a crystal far more than it really does."], "caution": "Some of these results are doubtful; see the notes after them.", "values": {"gap_slope_with_pressure_meV_per_GPa": null, "gap_slope_with_log_volume_eV": null, "least_direct_gap_slope_with_log_volume_eV": null, "log_moment_slope_with_log_volume": 0.24, "hydrostatic_bulk_modulus_GPa": 147}, "structure": {"cell": {"a": 8.292, "b": 8.364, "c": 8.408, "alpha": 119.55, "beta": 90.29, "gamma": 119.17}, "sites": [["Co", "1a", 0, 0, 0], ["Co", "1a", 0.4962, 0.9946, 0.4944], ["Mn", "1a", 0.134, 0.7083, 0.8524], ["Mn", "1a", 0.6393, 0.7129, 0.3552], ["Mn", "1a", 0.8541, 0.2791, 0.137], ["Cr", "1a", 0.3561, 0.2771, 0.6365], ["P", "1a", 0.0361, 0.7812, 0.5322], ["P", "1a", 0.2467, 0.4953, 0.0376], ["P", "1a", 0.4594, 0.2145, 0.25], ["P", "1a", 0.5385, 0.7895, 0.7478], ["P", "1a", 0.7462, 0.496, 0.9579], ["P", "1a", 0.9488, 0.1984, 0.4491], ["O", "1a", 0.0437, 0.8098, 0.7293], ["O", "1a", 0.0783, 0.3148, 0.057], ["O", "1a", 0.1119, 0.1749, 0.4821], ["O", "1a", 0.1937, 0.6312, 0.0093], ["O", "1a", 0.2374, 0.9592, 0.55], ["O", "1a", 0.2614, 0.0536, 0.0927], ["O", "1a", 0.3025, 0.3665, 0.8779], ["O", "1a", 0.3767, 0.8177, 0.8029], ["O", "1a", 0.4081, 0.6693, 0.2398], ["O", "1a", 0.4477, 0.1721, 0.4102], ["O", "1a", 0.507, 0.5744, 0.6945], ["O", "1a", 0.513, 0.4485, 0.3315], ["O", "1a", 0.5618, 0.8274, 0.5818], ["O", "1a", 0.5859, 0.3138, 0.7603], ["O", "1a", 0.6153, 0.1806, 0.1746], ["O", "1a", 0.6757, 0.6091, 0.1168], ["O", "1a", 0.7406, 0.9757, 0.9129], ["O", "1a", 0.7446, 0.0059, 0.4196], ["O", "1a", 0.8169, 0.377, 0.9962], ["O", "1a", 0.8808, 0.818, 0.4954], ["O", "1a", 0.9113, 0.6853, 0.9492], ["O", "1a", 0.9334, 0.168, 0.2487], ["O", "1a", 0.9673, 0.4049, 0.6042], ["O", "1a", 0.9942, 0.5571, 0.371]], "relaxed_in": "r²SCAN+U (U = 2.3 eV on Co, 1.7 eV on Mn and 1 eV on Cr)", "starting_structure": "a calculated one from the Materials Project"}, "ground_state": {"method": "r²SCAN+U", "program": "dft", "energy_above_hull_meV_per_atom": 24, "band_gap_eV": 0.74, "magnetic_order": "ferrimagnetic", "kind_of_order_is_decided_in_this_method": false}, "notes_on_the_results": {"notes": ["With 2% less and more volume (steps of 0.02 in ln V), and the shape and atoms relaxed, in the same magnetic order, the pressure changes by +3.03 and −2.84 GPa, which is a bulk modulus of 147 GPa. Each 1% of volume changes a by 0.34%, b by 0.32% and c by 0.29%, and the angles too.", "The r²SCAN+U gap changes by +52 meV when squeezed and by −23 meV when stretched. Those make no single slope. The squeezed side alone gives a dE/d ln V of −2.62 eV and the stretched side −1.14, and neither counts as a result.", "The least direct gap changes by +37 meV when squeezed and by −12 meV when stretched. Those make no single slope. The squeezed side alone gives a dE/d ln V of −1.87 eV and the stretched side −0.62, and neither counts as a result.", "The integral of the spin density's size, which is 0.55 μB per atom, changes by −0.43% when squeezed and by +0.52% when stretched, so d ln m/d ln V is 0.24. The net moment doesn't change.", "The remaining notes are on the crystal's structure and ground state.", "The crystal's relaxation began in space group R3 with 36 atoms in the primitive cell, and didn't keep that symmetry.", "The magnetic order is undecided, since the lowest states are too close to rank with confidence.", "In rougher runs, whose k-points may differ, another magnetic order lies only 2.3 meV per Co or Mn or Cr atom above the one that is given, and has a gap in r²SCAN+U that is about 0.3 eV wider."]}, "run_times": {"this_property": ["r²SCAN+U relaxation in a fixed cell, 11 runs (36 atoms, 5×5×5 k-mesh, spin-polarised): from 8.0 min (5 steps) to 26 min (8 steps) on 16 vCPUs, summing to 3.4 h.", "r²SCAN+U single point with band energies, 3 runs (36 atoms, 5×5×5 k-mesh, spin-polarised): from 4.0 min (bands at 53 k-points) to 11 min (bands at 52 k-points) on 16 vCPUs (Intel Xeon), summing to 21 min.", "Together these used 61 vCPU-hours."]}}